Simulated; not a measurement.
{"title": "On chlorinated monoclinic HfO₂(-111), with 9.2 Cl per nm², one Hf atom takes 2 py", "sort": "ligand addition", "process": "A model of a step in thermal atomic layer etching. Materials and reagents are varied systematically, so this pair needn't be a known or workable etch.", "surface": "chlorinated monoclinic HfO₂(-111), with 9.2 Cl per nm². The reacting atom is one of the top Hf atoms, chosen for its bonds to Cl. As prepared it has 4 O and 3 Cl as neighbours, of which no Cl is terminal. But the starting surface here is a rebuilt form that a search found, 0.76 eV below the prepared one in r²SCAN+rVV10, in which the Hf atom has already come out onto the surface, 3.2 Å from its site, and has 5 Cl and 1 O as neighbours. Some O and Cl have also changed sites.", "notation": "Each energy is that of its equation's right side less the left, so it's negative where energy is released. What isn't in square brackets is a gas. py is pyridine.", "series": [{"series": "On chlorides, heavier halides and chlorinated surfaces, a metal atom takes 2 py", "what_changes": "the surface", "here": "chlorinated monoclinic HfO₂(-111), with 9.2 Cl per nm²"}, {"series": "On surfaces of HfO₂ that end in a halide, a metal atom takes 2 py", "what_changes": "the face or the site", "here": "chlorinated monoclinic HfO₂(-111), with 9.2 Cl per nm²"}, {"series": "On chlorinated monoclinic HfO₂(-111), with 9.2 Cl per nm², one Hf atom takes 2 of a neutral base", "what_changes": "the ligand", "here": "py"}, {"series": "On chlorinated monoclinic HfO₂(-111), with 9.2 Cl per nm², one Hf atom takes one py after another", "what_changes": "their number", "here": 2}], "method": {"slab": "The slab was cut from the bulk crystal, with 3 trilayers, of which the lowest is held. Some of the top layer's O were each exchanged for two Cl, at places that were sought with the learned potential PET-MAD and ranked in r²SCAN+rVV10. Its back has the same ending, which is held too. For this record DFT relaxed all but the 42 held atoms of the slab's 120 (Hf₃₆O₆₀Cl₂₄), in a periodic cell of 11.87 by 12.09 Å at 114° (1.31 nm²) that is 30 Å high.", "dft": "Plane-wave PAW DFT in our DFT code, with a cutoff of 570 eV (around which the plane waves fade out), the Γ point alone, Gaussian smearing of 0.02 eV and a dipole correction. Each gas is one molecule in a box, at the same cutoff. Structures were converged on r²SCAN+rVV10's own forces, to 0.03 eV/Å unless a doubt says otherwise, by our optimiser, in which a learned potential only chooses the next point. Each energy is then a single point with a search for lower electronic states, magnetic ones included. The values in HSE06-D3(BJ), rev-vdW-DF2, RPBE and ωB97M-V are such single points on r²SCAN+rVV10's structures, and not those methods' own minima or saddles. RPBE has no dispersion term, so can put a state that dispersion binds, as it does a large adsorbed molecule, far too high.", "search": "Each changed surface was searched with the potential PET-MAD-S 1.6, learned from r²SCAN without spin, with D3(BJ) added, in 288 to 768 relaxations from random starts, short hot dynamics, ligands placed anew and hops of anions. Only forms in which every ligand is whole and bonded to the reacting atom, and no other metal atom has moved by over 1.6 Å, were counted. Those counts include a deeper search, from new starts and with more moves of anions, for the starting surface, the surface with 1 py on its Hf atom, the surface with 2 py on its Hf atom and the surface without its Hf atom and 4 Cl. The prepared surface stays the start unless DFT puts another form over 0.1 eV lower. The vacancy was also searched without the limit on moves, which gained 0.1 eV at most. More starts were then made from these states' forms and their relatives' (with other ligands, or more or fewer, on this slab or a like one), and most were first relaxed and ranked with a second learned potential. Such a start led DFT to the given form of [the starting surface]. This record's counts and times leave out that ranking, and the starts that weren't kept. Molecules' shapes and spins were searched with the learned potential OrbMol-v2. DFT relaxed the lowest one or few of each, and its own lowest is given. A lower form may exist."}, "known_errors": ["This sort of step hasn't been checked against measurements on surfaces.", "A search with twice the effort and another seed led DFT to a form of one of the changed surfaces over 0.1 eV lower in 11 of 46 repeated cases (by up to 1.33 eV). Those repeats were made without any deeper search. On halides, slabs with 1.5 to 2.1 times the atoms changed 12 cases' energies by 0.076 eV on average (2.1% of their mean size), and by at most 0.22. VASP, on the same structures and where it found the same total moments, changed 26 cases' energies by 0.035 eV on average (1.3% of their mean size), and by at most 0.18. A finer k-mesh changed 24 cases' energies by 0.007 eV on average (0.2% of their mean size), and by at most 0.08.", "With two or more ligands on the atom, one search alone can miss a far lower form. ", "Molecules and crystals passed our check of the changes between like cases, against measured or tabulated enthalpies, which include the vibrations that these energies lack. r²SCAN+rVV10's mean errors, with their shares of the enthalpies' mean size, were 0.17 eV (5%) for 19 sublimations of halides, 0.10 eV (9%) for 13 gaseous dimers and adducts, 0.31 eV (33%) for 9 gas reactions that each exchange two to four F for Cl (half of it from InF₃ alone) and 0.33 eV (35%) for 4 reactions that form gaseous acetylacetonates. In the first two groups its values mostly lie above the enthalpies. On r²SCAN+rVV10's structures the four shares were 4, 8, 50 and 52% in HSE06-D3(BJ); 11, 10, 39 and 46% in rev-vdW-DF2; 43, 42, 41 and 53% in RPBE; 4, 5, 35 and 24% in ωB97M-V.", "Energies are electronic ones, extrapolated to no smearing, with no zero-point, thermal or entropy terms and no spin–orbit coupling. They hold for this slab and coverage, and the slab's size wasn't varied for this case.", "These are differences between minima. No barrier was calculated, nor any decomposition of the ligands, and each gas is the one written molecule, though some would condense or form larger ones."], "doubts": ["Its Cl are crowded, as close as about 3 Å, so taking one off also releases strain.", "Some of these results are doubtful; see the notes after them."], "values": [{"quantity": "energy to take up the last ligand", "definition": "[the surface with 1 py on its Hf atom] + pyridine → [the surface with 2 py on its Hf atom]", "eV": {"r²SCAN+rVV10": -0.81, "HSE06-D3(BJ)": -0.89, "rev-vdW-DF2": -0.71, "RPBE": 0.36, "ωB97M-V": -0.99}, "agreement": "The 4 methods with dispersion agree on the sign, and span 0.28 eV, or 35% of r²SCAN+rVV10's value. RPBE, without dispersion, has the opposite sign to r²SCAN+rVV10."}, {"quantity": "energy for the atom to leave with its ligands", "definition": "[the surface with 2 py on its Hf atom] → [the surface without its Hf atom and 4 Cl] + HfCl₄(py)₂", "eV": {"r²SCAN+rVV10": 1.88, "HSE06-D3(BJ)": 2.25, "rev-vdW-DF2": 1.55, "ωB97M-V": 2.16}}, {"quantity": "energy for the atom to leave as its plain halide", "definition": "[the starting surface] → [the surface without its Hf atom and 4 Cl] + HfCl₄", "eV": {"r²SCAN+rVV10": 2.27, "HSE06-D3(BJ)": 2.53, "rev-vdW-DF2": 1.85, "RPBE": 0.02, "ωB97M-V": 2.51}, "agreement": "The 4 methods with dispersion agree on the sign, and span 0.68 eV, or 30% of r²SCAN+rVV10's value."}, {"quantity": "energy of the whole removal from this site", "definition": "[the starting surface] + 2 pyridine → [the surface without its Hf atom and 4 Cl] + HfCl₄(py)₂", "eV": {"r²SCAN+rVV10": 0.13, "HSE06-D3(BJ)": 0.46, "rev-vdW-DF2": -0.05, "ωB97M-V": 0.29}}], "notes": ["With 1 py, 1 of the surface's own O has changed site. That state's energy includes this, on which the methods can differ much.", "With 1 py, the Hf atom has moved 4.0 Å from its place in the rebuilt surface, and is already partly removed.", "In the search for the surface with 2 py on its Hf atom, the learned potential met a form 0.11 eV below its own lowest, in which a ligand was no longer bonded to the reacting atom, and which DFT didn't calculate. That form was passed over, so the state may be metastable.", "With 2 py, 1 of the surface's own O has changed site. That state's energy includes this, on which the methods can differ much.", "With 2 py, the Hf atom has moved 4.0 Å from its place in the rebuilt surface, and is already partly removed.", "Around the vacancy, 1 of the surface's own O has changed site. That state's energy includes this, on which the methods can differ much."], "states": {"about": "All of these are r²SCAN+rVV10's, unless a key names another method. An atom's number is its place in the cell, and a bonded neighbour is any atom within about 1.3 times the sum of the covalent radii. A slab's gap and edges are those of the whole thin slab at its k-points, surface states and underside included, so they aren't the material's own. Where a molecule has no bound empty level, its LUMO is a state of its box. The dipole is the whole cell's, and is positive where its positive end is on top. Numbers differ from state to state. Positions are those of the reacting atom, its ligands and their bonded neighbours, or of the atoms around a vacancy, with the vacuum along +z.", "each": [{"state": "the starting surface", "formula": "Hf₃₆O₆₀Cl₂₄", "other_starts_relaxed_by_dft_lie_higher_by_eV": [0.72, 0.72, 0.75, 0.76], "bonded_neighbours_Å": {"Hf107": "O104 2.06, Cl109 2.29, Cl110 2.34, Cl120 2.50, Cl114 2.52, Cl116 2.86"}, "bonds_that_tie_it_to_the_surface_Å": {"Hf107": [2.06, 2.5, 2.52, 2.86]}, "bader_charges_e": {"Hf107": 2.5}, "gap_eV": {"r²SCAN+rVV10": 3.55, "HSE06-D3(BJ)": 4.51}, "band_edges_from_the_vacuum_eV": {"r²SCAN+rVV10": {"highest_filled": -7.9, "lowest_empty": -4.36}, "HSE06-D3(BJ)": {"highest_filled": -8.5, "lowest_empty": -4.0}}, "dipole_e_Å": -0.1, "positions_Å": "O104 6.71 9.08 15.71; Hf107 6.29 8.54 17.65; Cl109 7.94 8.76 19.23; Cl110 4.61 7.65 19.00; Cl114 7.03 6.25 16.92; Cl116 3.93 8.69 16.04; Cl120 5.54 10.93 17.63"}, {"state": "the surface with 1 py on its Hf atom", "formula": "Hf₃₆C₅H₅NO₆₀Cl₂₄", "other_starts_relaxed_by_dft_lie_higher_by_eV": [0.2, 0.22, 1.19, 1.36, 1.36, 1.52], "bonded_neighbours_Å": {"Hf107": "N121 2.32, Cl111 2.34, Cl113 2.34, Cl114 2.45, Cl116 2.57, Cl119 2.58"}, "bonds_that_tie_it_to_the_surface_Å": {"Hf107": [2.45, 2.57, 2.58]}, "ligands'_bonds_to_metal_atoms_Å": ["py: N121–Hf107 2.32"], "rise_from_its_starting_place_Å": 1.27, "bader_charges_e": {"Hf107": 2.51, "N121": -1.38, "sum over the ligands": 0.12}, "gap_eV": {"r²SCAN+rVV10": 3.5, "HSE06-D3(BJ)": 4.46}, "dipole_e_Å": 0.65}, {"state": "the surface with 2 py on its Hf atom", "formula": "Hf₃₆C₁₀H₁₀N₂O₆₀Cl₂₄", "other_starts_relaxed_by_dft_lie_higher_by_eV": [0.08, 0.09, 1.2, 1.22, 1.23, 1.29], "bonded_neighbours_Å": {"Hf107": "N121 2.28, N132 2.29, Cl109 2.36, Cl114 2.37, Cl113 2.47, Cl111 2.53"}, "bonds_that_tie_it_to_the_surface_Å": {"Hf107": [2.53]}, "ligands'_bonds_to_metal_atoms_Å": ["py: N121–Hf107 2.28", "py: N132–Hf107 2.29"], "rise_from_its_starting_place_Å": 1.64, "bader_charges_e": {"Hf107": 2.54, "N121": -1.39, "N132": -1.39, "sum over the ligands": 0.21}, "gap_eV": {"r²SCAN+rVV10": 3.16, "HSE06-D3(BJ)": 4.12}, "band_edges_from_the_vacuum_eV": {"r²SCAN+rVV10": {"highest_filled": -6.71, "lowest_empty": -3.54}, "HSE06-D3(BJ)": {"highest_filled": -7.32, "lowest_empty": -3.2}}, "dipole_e_Å": 0.83, "positions_Å": "Hf107 6.24 4.90 19.29; Cl109 5.42 3.88 21.26; Cl111 7.02 5.89 17.10; Cl113 5.23 3.10 17.93; Cl114 7.19 6.81 20.33; N121 4.32 6.13 19.20; C122 3.13 5.64 19.57; C123 1.96 6.38 19.48; C124 2.02 7.67 18.98; C125 3.25 8.18 18.57; C126 4.37 7.39 18.71; H127 3.13 4.62 19.95; H128 1.03 5.95 19.81; H129 1.12 8.25 18.87; H130 3.34 9.16 18.14; H131 5.35 7.75 18.41; N132 8.23 3.86 19.73; C133 8.28 2.58 20.14; C134 9.47 1.88 20.21; C135 10.65 2.51 19.84; C136 10.59 3.83 19.41; C137 9.37 4.48 19.38; H138 7.34 2.12 20.40; H139 9.47 0.85 20.55; H140 11.59 1.98 19.86; H141 11.47 4.36 19.08; H142 9.29 5.50 19.03"}, {"state": "pyridine", "formula": "C₅H₅N", "bader_charges_e": {"N1": -1.24}}, {"state": "the surface without its Hf atom and 4 Cl", "formula": "Hf₃₅O₆₀Cl₂₀", "other_starts_relaxed_by_dft_lie_higher_by_eV": [0.0, 0.34, 0.34, 0.5], "bonded_neighbours_Å": {"Cl115": "Hf94 2.48, Hf101 2.60", "O104": "Hf88 1.93, Hf101 1.98", "Hf101": "O104 1.98, O98 1.98, O77 2.00, O93 2.15, O87 2.29, Cl115 2.60", "Hf94": "O99 2.06, O85 2.11, O82 2.12, O93 2.16, O73 2.22, Cl115 2.48, Cl111 2.68", "Cl108": "Hf59 2.53, Hf89 2.55", "Cl109": "Hf95 2.54, Hf100 2.62", "Hf89": "O105 2.04, O80 2.05, O85 2.20, O83 2.25, O71 2.34, Cl114 2.38, Cl108 2.55", "Hf88": "O104 1.93, O84 2.08, O92 2.14, O79 2.20, O72 2.24, O87 2.26, Cl113 2.69"}, "gap_eV": {"r²SCAN+rVV10": 3.48, "HSE06-D3(BJ)": 4.45}, "dipole_e_Å": 0.34, "positions_Å": "Hf88 2.24 9.04 14.48; Hf89 7.80 5.41 14.71; Hf94 8.46 9.37 14.71; Hf101 5.12 10.62 14.81; O104 3.85 9.27 15.52; Cl108 5.81 6.82 13.96; Cl109 3.71 5.14 16.27; Cl115 6.57 9.03 16.29"}, {"state": "HfCl₄(py)₂", "formula": "HfC₁₀H₁₀N₂Cl₄", "other_starts_relaxed_by_dft_lie_higher_by_eV": [0.1], "bonded_neighbours_Å": {"Hf1": "Cl3 2.36, Cl4 2.36, Cl2 2.41, Cl5 2.41, N6 2.40, N17 2.40"}, "bader_charges_e": {"Hf1": 2.5, "Cl2": -0.68, "Cl3": -0.65, "Cl4": -0.65, "Cl5": -0.68, "N6": -1.35, "N17": -1.35}, "homo_lumo_gap_eV": {"r²SCAN+rVV10": 3.91, "HSE06-D3(BJ)": 4.86}, "positions_Å": "Hf1 11.60 11.22 11.47; Cl2 12.67 9.34 12.53; Cl3 11.33 12.47 13.44; Cl4 13.55 12.12 10.51; Cl5 10.07 12.51 10.12; N6 9.61 10.01 12.04; C7 8.60 9.80 11.18; C8 7.44 9.13 11.53; C9 7.31 8.67 12.83; C10 8.34 8.89 13.73; C11 9.47 9.56 13.30; H12 8.74 10.20 10.18; H13 6.66 8.99 10.80; H14 6.41 8.15 13.14; H15 8.28 8.56 14.76; H16 10.31 9.75 13.96; N17 11.46 9.71 9.61; C18 11.27 8.39 9.75; C19 11.22 7.52 8.67; C20 11.41 8.03 7.39; C21 11.62 9.39 7.24; C22 11.64 10.20 8.37; H23 11.16 8.03 10.76; H24 11.06 6.46 8.84; H25 11.38 7.38 6.53; H26 11.77 9.84 6.27; H27 11.79 11.26 8.30"}, {"state": "HfCl₄", "formula": "HfCl₄", "bonded_neighbours_Å": {"Hf1": "Cl5 2.30, Cl4 2.30, Cl2 2.30, Cl3 2.30"}, "bader_charges_e": {"Hf1": 2.39, "Cl5": -0.6}}]}, "notes_on_the_results": {"doubts": ["In the surface with 2 py on its Hf atom the ligands come within 2.3 Å of their periodic images, so its energy is that of a crowded layer."]}, "run_times": ["r²SCAN+rVV10 relaxation in our DFT code, with the learned potential PET-MAD choosing the steps, 31 runs (115 to 142 atoms): 49 to 295 s each on 16 vCPUs (AMD EPYC, AMD EPYC 9755, Intel Xeon).", "r²SCAN+rVV10 single point in our DFT code, with a search for lower electronic states, 31 runs (115 to 142 atoms): 109 to 1,253 s each on 16 vCPUs (AMD EPYC, AMD EPYC 9755, Intel Xeon).", "search for low forms with the learned potential PET-MAD and D3(BJ), 6 runs (115 to 142 atoms): 2,069 to 5,749 s each on 16 vCPUs (AMD EPYC, Intel Xeon).", "search for low forms with the learned potential PET-MAD and D3(BJ), 3 runs (115 to 120 atoms): 1,703 to 2,134 s each on 32 vCPUs (AMD EPYC, Intel Xeon).", "rev-vdW-DF2 single point in our DFT code, with a search for lower electronic states, 5 runs (115 to 142 atoms): 59 to 175 s each on 16 vCPUs (AMD EPYC, AMD EPYC 9755).", "RPBE single point in our DFT code, with a search for lower electronic states, 5 runs (115 to 142 atoms): 42 to 152 s each on 16 vCPUs (AMD EPYC, AMD EPYC 9755, Intel Xeon).", "HSE06-D3(BJ) single point in our DFT code, with a search for lower electronic states (120 atoms): 22 s on one H100.", "ωB97M-V single point in our DFT code, with a search for lower electronic states (120 atoms): 77 s on one H100.", "HSE06-D3(BJ) single point in our DFT code, with a search for lower electronic states, 3 runs (115 to 142 atoms): 547 to 2,368 s each on 16 vCPUs (AMD EPYC, Intel Xeon).", "a run of our DFT code that needed more memory, 2 runs (131 to 142 atoms): 1,163 to 3,467 s each on 16 vCPUs (AMD EPYC, Intel Xeon).", "ωB97M-V single point in our DFT code, with a search for lower electronic states, 2 runs (131 to 142 atoms): 2,684 to 3,172 s each on 32 vCPUs (Intel Xeon).", "search for a molecule's low forms with the learned potential OrbMol-v2, 3 runs (5 to 27 atoms): 9 to 112 s each on 8 vCPUs (AMD EPYC, Intel Xeon).", "r²SCAN+rVV10 relaxation of a molecule in our DFT code, with the learned potential OrbMol-v2 choosing the steps, 4 runs (5 to 27 atoms): 17 to 208 s each on 16 vCPUs (AMD EPYC).", "r²SCAN+rVV10 single point of a molecule in our DFT code, with a search for lower electronic states, 2 runs (5 to 11 atoms): 41 to 74 s each on 8 vCPUs (AMD EPYC).", "rev-vdW-DF2 single point of a molecule in our DFT code, with a search for lower electronic states, 2 runs (5 to 11 atoms): 23 to 30 s each on 8 vCPUs (AMD EPYC).", "RPBE single point of a molecule in our DFT code, with a search for lower electronic states, 2 runs (5 to 11 atoms): 12 to 16 s each on 8 vCPUs (AMD EPYC).", "HSE06-D3(BJ) single point of a molecule in our DFT code, with a search for lower electronic states (11 atoms): 37 s on 8 vCPUs (AMD EPYC).", "ωB97M-V single point of a molecule in our DFT code, with a search for lower electronic states (11 atoms): 92 s on 8 vCPUs (AMD EPYC).", "HSE06-D3(BJ) single point in our DFT code, with a search for lower electronic states (115 atoms): 23 s on one H200.", "ωB97M-V single point in our DFT code, with a search for lower electronic states (115 atoms): 60 s on one H200.", "r²SCAN+rVV10 single point of a molecule in our DFT code, with a search for lower electronic states, 2 runs (27 atoms): 152 to 160 s each on 16 vCPUs (AMD EPYC).", "rev-vdW-DF2 single point of a molecule in our DFT code, with a search for lower electronic states (27 atoms): 66 s on 16 vCPUs (AMD EPYC).", "RPBE single point of a molecule in our DFT code, with a search for lower electronic states (27 atoms): 58 s on 16 vCPUs (Intel Xeon).", "HSE06-D3(BJ) single point of a molecule in our DFT code, with a search for lower electronic states (27 atoms): 17 s on one H200.", "ωB97M-V single point of a molecule in our DFT code, with a search for lower electronic states, 2 runs (5 to 27 atoms): 16 to 36 s each on one H200.", "HSE06-D3(BJ) single point of a molecule in our DFT code, with a search for lower electronic states (5 atoms): 12 s on one H100.", "ωB97M-V single point in our DFT code, with a search for lower electronic states (115 atoms): 2,744 s on 16 vCPUs (AMD EPYC)."]}